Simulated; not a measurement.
{"formula": "In2TiF6", "space_group": "P-3m1", "property": "band gap", "method": {"name": "HSE06, without phonons or spin–orbit coupling, but for the values that name the coupling", "program": "dft", "known_error": "We have no test on such crystals, and in our tests on other compounds of early transition metals HSE06 was usually wider than the measured gap, mostly an edge of absorption, by 0.4 to 1.0 eV."}, "values": {"band_gap_eV": 3.55, "gap_type": "direct", "valence_top_at": "Γ", "conduction_bottom_at": "Γ", "least_direct_gap_eV": 3.55, "band_gap_with_spin_orbit_eV": 3.54}, "structure": {"cell": {"a": 5.934, "c": 4.759}, "sites": [["In", "2d", "1/3", "2/3", 0.3719], ["Ti", "1a", 0, 0, 0], ["F", "6i", 0.151, 0.849, 0.7764]], "relaxed_in": "r²SCAN+U (U = 1.4 eV on Ti)", "starting_structure": "a calculated one, made by putting other elements into a structure from the Materials Project or the Crystallography Open Database and relaxing it with the learned potential PET-OMat"}, "ground_state": {"method": "r²SCAN+U", "program": "dft", "energy_above_hull_meV_per_atom": 41, "band_gap_eV": 2.84, "magnetic_order": "none"}, "notes_on_the_results": {"notes": ["The gap with spin–orbit coupling is HSE06's, less the 0.01 eV that the coupling takes from the gap in r²SCAN on this structure.", "The remaining notes are on the crystal's structure and ground state.", "Another structure of this formula, one from Alexandria in space group C2/m, lies 24 meV per atom below the crystal."]}, "run_times": {"this_property": ["HSE06 single point with band energies (9 atoms, 80 k-points, bands at 5 k-points): 15 s on 16 vCPUs (AMD EPYC).", "r²SCAN single point, 2 runs (9 atoms): 6 s (80 k-points) and 8 s (384 k-points) on 4 vCPUs (AMD EPYC).", "r²SCAN single point with band energies, 2 runs (9 atoms, 80 k-points): 6 s (bands at 25 k-points) and 9 s (bands at 68 k-points) on 4 vCPUs (AMD EPYC).", "r²SCAN+SOC single point with band energies (9 atoms, 80 k-points, with a search for the band edges over many further k-points): 7 s on 16 vCPUs (AMD EPYC).", "Together these used 7.8 vCPU-minutes.", "Of these, the runs added for a hybrid functional (methods run: HSE06) used 4.0 vCPU-minutes.", "Of these, the runs added for a study of the band edges with spin–orbit coupling (methods run: r²SCAN, r²SCAN+SOC) used 3.8 vCPU-minutes.", "A calculation may also rest on runs that weren't added for it."]}}